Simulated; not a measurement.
{"formula": "Rb2Sn2O3", "space_group": "R-3m", "property": "band gap", "method": {"name": "HSE06, without phonons or spin–orbit coupling, but for the values that name the coupling", "program": "dft", "known_error": "In our tests on 31 oxides and halides of Zn, Cd, Ga, In, Ge, Sn or Sb, HSE06's gap was nearly always narrower than the measured one, by 0.55 eV on average."}, "notes": ["The change that spin–orbit coupling makes to the gap is from HSE06 made self-consistent with it."], "structure": {"cell": {"a": 6.111, "c": 15.128}, "sites": [["Rb", "3a", 0, 0, 0], ["Rb", "3b", 0, 0, 0.5], ["Sn", "6c", 0, 0, 0.2357], ["O", "9d", 0.5, 0, 0.5]], "relaxed_in": "r²SCAN", "starting_structure": "a measured one from the Crystallography Open Database"}, "values": {"band_gap_eV": 1.74, "gap_type": "direct", "valence_top_at": "Γ", "conduction_bottom_at": "Γ", "least_direct_gap_eV": 1.74, "band_gap_with_spin_orbit_eV": 1.65, "least_direct_gap_with_spin_orbit_eV": 1.65}, "ground_state": {"method": "r²SCAN", "program": "dft", "energy_above_hull_meV_per_atom": 0, "band_gap_eV": 1.37, "band_gap_with_spin_orbit_eV": 1.27, "magnetic_order": "none"}, "run_times": {"this_property": ["HSE06 single point, 2 runs (7 atoms): 7 s (3×3×3 k-mesh) and 11 s (108 k-points) on 16 vCPUs (AMD EPYC).", "HSE06+SOC single point (7 atoms, 3×3×3 k-mesh): 19 s on 16 vCPUs (AMD EPYC).", "Together these used 9.9 vCPU-minutes."]}}